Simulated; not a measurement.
{"property": "capture of carriers at a defect's level", "host": "monoclinic HfO₂", "formula": "HfO2", "space_group": "P2_1/c", "defect": "In on a site of Hf next to Lu on a site of Hf", "symbol": "In_Hf–Lu_Hf", "level": "(-1/-2)", "method": "Every value is calculated by DFT, and not measured, in our plane-wave PAW DFT code. Each is under its method's name: the screened hybrid HSE06; DD-r²SCAN, which is r²SCAN with a share of 1/ε∞ = 0.22 of unscreened exact exchange; the middle-range hybrid HISS; or plain r²SCAN, whose gap is too narrow. The cell has 144 sites, on r²SCAN's lattice, with one mean-value k-point and smooth cutoffs centred on 510 eV (HSE06 and HISS) and 540 eV (DD-r²SCAN and r²SCAN). Each charge's start came from a search of many sites, shapes and spins in r²SCAN and HSE06, on an earlier build. HSE06 relaxed those starts. To find two states that a downhill path joins, one charge's structure is then given the other charge and relaxed. Each method relaxed both states at those spins, and followed each along the line through the minima, with closed shells kept unpolarised. Lower electronic states were searched for at both minima's structures, and not at the other points. The points take a looser SCF tolerance than the default, which moved a test's energy by under 0.2 meV. Where the carrier leaves its orbital on the defect, the difference of the two curves is extended as a straight line. Levels have Kumagai and Oba's correction (Phys. Rev. B 89, 195205), and count from that method's own band edges. The ions beyond the cell are added, as a second vibration that a point charge displaces, to the relaxation energies, Huang–Rhys factors, light, barriers and cross-sections. Cross-sections follow Alkauskas, Yan and Van de Walle (Phys. Rev. B 90, 075202), on each method's anharmonic curves. All take HSE06's electron–phonon coupling with the bands within 26 meV of the edge, uncorrected for the cell's charge, and a point charge's Sommerfeld factor at HSE06's harmonic mean mass. That analysis is by our own code. There is no spin–orbit coupling, dispersion term, vibrational entropy or narrowing of the gap by vibrations.", "lab_check": {"result": "This kind missed most of the marks that were set before it was compared with measurements. Only its levels passed. The figures are HSE06's, mostly for Si, Ge and GaN, and no gate oxide or silicon nitride was checked.", "levels": "Passed in HSE06 and DD-r²SCAN, and missed in the other two. 55 of 57 were found, and missed by 0.13 eV on average (10% of the gap), and by up to 0.67. DD-r²SCAN's missed by 0.13, HISS's by 0.18 and r²SCAN's by 0.28. Differences within a host missed by 0.14 eV, which is 90% of their mean size, though those over 0.2 eV had the right sign in 93% of pairs. The only three in oxides (Ga₂O₃ and ZnO) were all about 0.4 eV too shallow (34 to 71% of their depth). HSE06's gaps of GaN and AlN are 8% too narrow, and the other hybrids' 5 to 16% too wide. Oxides' gaps may be further off.", "relaxation_energies": "Missed. 20 were too large by 0.17 eV on average (53% of the measured mean), as an offset and not a factor, and the other hybrids' were larger still. In GaN about 0.07 eV of that comes from how the measured ones are defined. Changes within a host were good to 28%, and those over 0.1 eV had the right sign in 96% of pairs. Ten phonon energies were 37% too low, largely as they leave out the ions beyond the cell.", "light": "Missed. All 16 energies were too low, by 0.45 eV on average (17%; DD-r²SCAN's missed by 12% and HISS's by 11%) and by up to 1.3 in ZnO, though changes over 0.2 eV within a host all had the right sign. Ten widths in GaN were within 11% on average, but their order was unreliable.", "cross_sections": "Missed badly. 30 of 44 got a value. The 16 that release under three times their relaxation energy were off by a median factor of 10, and by up to 10⁵. The other 14 were off by a median factor of about 6,000, and by up to 10¹⁰ or more, nearly all too low, as were all 7 at attractive centres.", "barriers": "Missed. The cross-sections' own had a value for only 11, which missed by 0.02 eV on average, or as much as their size. Of the 16 classical barriers on the curves, 8 were under 0.1 eV, and the rest were 0.12 to 2.3 eV. So a high barrier or a small cross-section here doesn't show that the real capture is slow."}, "known_error": "A random sample, of 69 levels of 25 defects, was repeated in HSE06 in a cell about twice as large, at one k-point. In gaps over 2 eV the levels moved by 0.3% of the gap on average, the relaxation energies by 1.5% of their mean and the barriers by 5% of theirs. In narrower gaps those were 1.3%, 7% and 27%, the last mostly in a few cases. Cross-sections typically moved under twofold, but at worst by over 10⁵ (in Ge). By the later, fuller set of those repeats, about one in nine distances between the minima, and one in seven Huang–Rhys factors, moved by 10% or more. Searching 26 crossings in all coordinates changed their barriers by about 20% of their mean, and lowered 5 by over 0.1 eV. In a small cell, VASP's HSE06 repeated 172 sums of the two relaxation energies to 0.3% of their mean in the wider gaps, and to 0.5% in the narrower. In one more it ended in another electronic state, and was 55% higher. A barrier that rests on an extended curve is rough. Searching 61 defects again, with three times the random moves, found a lower state at 7 of their 183 stable charges (4%).", "definitions": "Q is the mass-weighted distance along the straight line from the higher charge's minimum (x = 0) to the lower's (x = 1). A charge's relaxation energy is its energy at the other's structure above its own minimum. Its phonon energy is from the cell's curvature along Q about that minimum, and its Huang–Rhys factor counts the phonons in its relaxation. A barrier on the curves is the least classical energy at which the two states meet, with the carrier at its band's edge. Tunnelling or a crossing off the line can make a real activation energy far lower, and a repulsive centre's field adds to it. Marcus's is (released − λ)²/4λ, for the mean relaxation energy λ, where the two are within twofold. A capture is inverted if it releases more than the final charge's relaxation energy. Light's energies are vertical ones, between the level and that band's edge. They're given where they lie in the gap and both charges keep the carrier on the defect, and don't show that it glows. A width is at half height, for a Gaussian. It takes one vibration along the line for all those in the cell, and so is narrower than they would give wherever soft and stiff ones both take part. A cross-section is for direct capture by many phonons alone, into one final structure, and is the coefficient over √(3kT/m), with the density-of-states mass. It leaves out capture through excited or hydrogen-like states, other vibrations, Auger capture and light, so a real one can be far larger. The carrier is taken to be in its band, though many oxides trap holes by themselves. A host's atom between the sites, with an empty site beside it, has sometimes just swung aside by about 1 Å, with its bonds whole. A small v is a vacancy.", "notes_with_values_in_HSE06_unless_they_name_another_method": ["In this host HSE06 traps a hole with no defect, about 0.11 eV from its band's edge. So a defect binds one only by as much as its level is deeper than that.", "Some of these results are doubtful; see the notes after them."], "band_gap_eV": {"HSE06": 5.72, "DD-r²SCAN": 6.58, "HISS": 6.58, "r²SCAN": 4.59}, "level_above_valence_band_eV": {"HSE06": 0.98, "DD-r²SCAN": 1.48, "HISS": 1.56, "r²SCAN": 0.36}, "distance_between_the_minima_u½Å": {"HSE06": 3.29, "DD-r²SCAN": 3.41, "HISS": 3.49, "r²SCAN": 2.12}, "longest_move_of_an_atom_Å": {"HSE06": 0.18, "DD-r²SCAN": 0.18, "HISS": 0.18, "r²SCAN": 0.11}, "part_of_each_relaxation_energy_from_ions_beyond_the_cell_eV": 0.28, "states": [{"charge": -1, "net_spin_μB": 1, "structure_in_HSE06": "One In lies on a 7-fold site of Hf, with 7 O at 2.10 to 2.38 Å. One Lu lies on a 7-fold site of Hf, with 7 O at 2.15 to 2.30 Å. Those two atoms are 3.57 Å apart.", "relaxation_is_a_rough_one_from_an_extended_curve_in": "HSE06, DD-r²SCAN and r²SCAN", "relaxation_energy_eV": {"HSE06": 0.98, "DD-r²SCAN": 1.19, "HISS": 1.33, "r²SCAN": 0.47}, "phonon_energy_meV": {"HSE06": 26, "DD-r²SCAN": 27, "HISS": 27, "r²SCAN": 18}, "Huang_Rhys_factor": {"HSE06": 31.0, "DD-r²SCAN": 37.0, "HISS": 42.0, "r²SCAN": 14.0}}, {"charge": -2, "net_spin_μB": 0, "structure_in_HSE06": "One In lies on a 7-fold site of Hf, with 7 O at 2.11 to 2.42 Å. One Lu lies on a 7-fold site of Hf, with 7 O at 2.11 to 2.33 Å. Those two atoms are 3.42 Å apart.", "relaxation_energy_eV": {"HSE06": 1.26, "DD-r²SCAN": 1.34, "HISS": 1.42, "r²SCAN": 0.73}, "phonon_energy_meV": {"HSE06": 28, "DD-r²SCAN": 29, "HISS": 29, "r²SCAN": 29}, "Huang_Rhys_factor": {"HSE06": 38.0, "DD-r²SCAN": 40.0, "HISS": 43.0, "r²SCAN": 19.0}}], "electron_capture": {"reaction": "In_Hf–Lu_Hf(-1) + e⁻ → In_Hf–Lu_Hf(-2)", "centre": "repulsive", "energy_released_eV": {"HSE06": 4.74, "DD-r²SCAN": 5.1, "HISS": 5.02, "r²SCAN": 4.22}, "barrier_rests_on_an_extended_curve_in": "r²SCAN", "barrier_on_the_curves_eV": {"HSE06": "over 2.5", "DD-r²SCAN": "over 2.5", "HISS": "over 2.5", "r²SCAN": "over 2.5"}, "Marcus's_barrier_eV": {"HSE06": "over 2.5", "DD-r²SCAN": "over 2.5", "HISS": 2.42, "r²SCAN": "over 2.5"}, "emitted_light_eV": {"HSE06": 3.48, "DD-r²SCAN": 3.76, "HISS": 3.6, "r²SCAN": 3.5}, "its_width_at_0_K_eV": {"HSE06": 0.53, "DD-r²SCAN": 0.54, "HISS": 0.55, "r²SCAN": 0.49}, "absorbed_light_that_frees_the_carrier_eV": {"HISS": 6.35}, "doubts_on_the_cross_section": "In HSE06 the capture releases over three times its relaxation energy, where one vibration gives far too little, and other routes usually take over. The coupling along the line is very weak, as it is where symmetry forbids it, so other vibrations, or a band just past the edge, may carry the capture.", "direct_multiphonon_cross_section_at_300_K_cm²": {"HSE06": "under 1e-24", "DD-r²SCAN": "under 1e-24", "HISS": "under 1e-24", "r²SCAN": "under 1e-24"}, "in_HSE06": {"coupling_eV_per_u½Å": 0.0003, "coupling_taken_at": "In_Hf–Lu_Hf(-1)", "Sommerfeld_factor_at_300_K": 0.009}}, "hole_capture": {"reaction": "In_Hf–Lu_Hf(-2) + h⁺ → In_Hf–Lu_Hf(-1)", "centre": "attractive", "energy_released_eV": {"HSE06": 0.98, "DD-r²SCAN": 1.48, "HISS": 1.56, "r²SCAN": 0.36}, "barrier_rests_on_an_extended_curve_in": "HSE06, DD-r²SCAN, HISS and r²SCAN", "barrier_on_the_curves_eV": {"HSE06": 0.0, "DD-r²SCAN": 0.02, "HISS": 0.01, "r²SCAN": 0.01}, "Marcus's_barrier_eV": {"HSE06": 0.0, "DD-r²SCAN": 0.01, "HISS": 0.01, "r²SCAN": 0.02}, "emitted_light_eV": {"HISS": 0.23}, "absorbed_light_that_frees_the_carrier_eV": {"HSE06": 2.24, "DD-r²SCAN": 2.82, "HISS": 2.97, "r²SCAN": 1.09}, "doubts_on_the_cross_section": "A value over 1.4e-14 cm² passes what s-wave scattering allows at 300 K, so it only shows that the capture is very fast.", "direct_multiphonon_cross_section_at_300_K_cm²": {"HSE06": 3.7e-12, "DD-r²SCAN": 2.1e-12, "HISS": 2.7e-12, "r²SCAN": 1.6e-12}, "its_range_among_the_hybrids_in_decades": 0.2, "in_HSE06": {"coupling_eV_per_u½Å": 0.052, "coupling_taken_at": "In_Hf–Lu_Hf(-1)", "Sommerfeld_factor_at_300_K": 30.0, "coefficient_at_300_K_cm³_per_s": 2.5e-05, "cross_section_cm²": {"150 K": 8.4e-12, "450 K": 2.2e-12}, "its_activation_energy_near_300_K_eV": -0.03}}, "agreement_between_methods": {"the_level_lies": {"in the gap's lower half": "HSE06, DD-r²SCAN, HISS and r²SCAN"}, "the_lower_barrier_on_the_curves_is": {"the hole's": "HSE06, DD-r²SCAN, HISS and r²SCAN"}, "the_electron's_capture_is": {"inverted": "HSE06, DD-r²SCAN, HISS and r²SCAN"}, "the_hole's_capture_is": {"inverted": "HSE06, DD-r²SCAN and HISS", "not inverted": "r²SCAN"}, "range_of_λ_among_the_hybrids_as_percent_of_its_mean": 20}, "atoms_in_HSE06": {"orbital_that_takes_the_carrier": "By Löwdin's projections at x = 0.5 and one k-point, which can make like atoms differ, it has 63% on O6 (mostly p) and 9% on O13 (mostly p), and 3% on the half of the atoms that is furthest from the defect.", "bonds_and_near_distances_that_change_most_Å_from_-1_to_-2": ["Hf1–O6 2.100 → 1.960", "Hf1–O14 2.095 → 2.212", "O6–In1 2.275 → 2.160", "O6–Lu1 2.225 → 2.114", "Hf1–O15 2.161 → 2.265", "O7–Lu1 2.233 → 2.327"], "columns": "atom | place at x = 0, in Å from the defect's middle | move to x = 1, in Å | moments at x = 0 and 1, in μB | Bader charges likewise", "nearest_atoms": ["In1 | 0.26 -1.16 -1.33 | 0.01 0.04 0.06 | 0.01 0.00 | 2.05 2.04", "Lu1 | -0.26 1.16 1.33 | 0.07 -0.07 -0.03 | 0.01 0.00 | 2.23 2.23", "O1 | 1.40 0.48 -1.98 | 0.01 0.01 -0.06 | 0.03 0.00 | -1.33 -1.34", "O2 | 2.07 -2.20 -0.98 | 0.00 0.01 -0.05 | 0.00 0.00 | -1.34 -1.34", "O3 | -0.44 -2.59 -2.76 | 0.01 0.02 0.02 | 0.00 0.00 | -1.38 -1.39", "O4 | 1.63 2.14 1.58 | -0.01 0.06 0.05 | 0.02 0.00 | -1.36 -1.37", "O5 | -0.90 2.64 -0.16 | 0.02 -0.02 -0.01 | 0.00 0.00 | -1.41 -1.41", "O6 | 1.09 -0.47 0.67 | -0.06 -0.03 -0.01 | 0.78 0.00 | -0.83 -1.35", "O7 | -1.34 2.69 2.54 | 0.01 0.00 -0.01 | 0.00 0.00 | -1.41 -1.41", "O8 | -1.36 0.02 -0.33 | -0.06 0.00 -0.02 | 0.00 0.00 | -1.40 -1.40", "O9 | 0.58 0.40 3.27 | -0.01 0.04 0.05 | 0.02 0.00 | -1.35 -1.36", "O10 | -1.83 -0.08 2.36 | 0.01 -0.01 0.00 | 0.00 0.00 | -1.42 -1.42", "O11 | -0.87 -2.67 -0.09 | -0.02 -0.03 0.01 | 0.00 0.00 | -1.39 -1.39", "O12 | -0.94 0.01 -3.01 | -0.01 0.01 -0.01 | 0.00 0.00 | -1.39 -1.40", "Hf1 | 2.87 -1.58 0.88 | -0.16 0.07 -0.01 | 0.01 0.00 | 2.75 2.75", "O13 | 1.51 -2.93 1.61 | 0.05 -0.14 -0.02 | 0.07 0.00 | -1.33 -1.37", "O14 | 4.37 -2.66 -0.10 | -0.03 0.02 0.00 | 0.00 0.00 | -1.40 -1.41", "O15 | 3.87 -2.58 2.51 | -0.02 0.02 0.01 | 0.00 0.00 | -1.41 -1.42"]}, "curves_in_HSE06": {"columns": "x | Q in u½Å | the cell's energy in eV above its own minimum, of In_Hf–Lu_Hf(-1) | of In_Hf–Lu_Hf(-2). Brackets mark a point that the curve leaves out, as one charge's electrons are changing their state there or before it, and a dash one that wasn't obtained.", "points": ["-1.69 | -5.56 | 2.603 | 6.581", "-1.25 | -4.10 | 1.403 | 4.655", "-0.82 | -2.71 | 0.605 | 3.114", "-0.41 | -1.36 | 0.149 | 1.903", "0.00 | 0.00 | 0.000 | 0.975", "0.25 | 0.82 | 0.053 | 0.556", "0.50 | 1.65 | 0.201 | 0.251", "0.75 | 2.47 | 0.413 | 0.064", "1.00 | 3.29 | (0.599) | 0.000", "1.37 | 4.52 | (0.804) | 0.148", "1.74 | 5.74 | (1.254) | 0.612", "2.11 | 6.96 | – | 1.414", "2.49 | 8.20 | – | 2.616"]}, "host_crystal": {"primitive_cell_Å": ["5.1136 0.0000 -0.0068", "0.0000 5.1816 0.0000", "-0.8647 0.0000 5.2237"], "supercell_matrix": [[-1, 2, -1], [1, 2, 1], [2, -1, -1]], "nearest_image_Å": 12.4, "means_over_directions_in_r²SCAN": {"optical_permittivity": 4.55, "static_permittivity": 17.6, "mean_longitudinal_optical_phonon_meV": 83}, "masses_of_one_band_and_valley_in_HSE06": {"electron": {"density_of_states": 1.6, "harmonic_mean": 1.3}, "hole": {"density_of_states": 3.1, "harmonic_mean": 2.7}}}, "notes_on_the_results": {"notes_with_values_in_HSE06_unless_they_name_another_method": ["In_Hf–Lu_Hf(-1) is never the lowest charge (a negative U), by at least 0.41 eV: 0 and -2 are equal at 1.28 eV from the valence band's edge.", "This In_Hf–Lu_Hf(-2) lies 0.11 eV above the lowest that was found at that charge, and so is metastable. The level between the two charges' lowest states is at 0.88 eV from the valence band's edge.", "In the search for starts this pair at -2 lay above its separated parts at every Fermi level, so there it isn't bound, and would last only while they can't move."]}, "run_times": ["HSE06 relaxation and search for lower electronic states in our DFT code, 4 runs (144 atoms): 30 to 52 s each on one H100.", "HSE06 in our DFT code: both charges' relaxations, the points of both curves, and the searches for lower electronic states (144 atoms): 260 s on one H100.", "HSE06 relaxation of the perfect supercell, and band edges in the primitive cell, in our DFT code (144 atoms): 19 s on one H200.", "HSE06 electron–phonon couplings with the band edges in our DFT code (144 atoms): 187 s on one H100.", "DD-r²SCAN in our DFT code: both charges' relaxations, the points of both curves, and the searches for lower electronic states (144 atoms): 383 s on one H100.", "DD-r²SCAN relaxation of the perfect supercell, and band edges in the primitive cell, in our DFT code (144 atoms): 17 s on one H200.", "HISS in our DFT code: both charges' relaxations, the points of both curves, and the searches for lower electronic states (144 atoms): 345 s on one H100.", "HISS relaxation of the perfect supercell, and band edges in the primitive cell, in our DFT code (144 atoms): 49 s on one H200.", "r²SCAN in our DFT code: both charges' relaxations, the points of both curves, and the searches for lower electronic states (144 atoms): 1,406 s on 32 vCPUs (AMD EPYC 9755).", "r²SCAN relaxation of the perfect supercell, and band edges in the primitive cell, in our DFT code (144 atoms): 20 s on 32 vCPUs (AMD EPYC)."]}